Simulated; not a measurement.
{"formula": "ZrNb6Cl18", "space_group": "R-3", "property": "refractive index and optical absorption", "method": {"name": "r²SCAN+rVV10 by independent particles, moved to HSE06's gap, without excitons, local fields, phonons or spin–orbit coupling", "program": "dft", "known_error": "In our tests on 54 crystals with direct gaps over 1.2 eV, it missed the refractive index measured below the gap by 3% on average, while Abbe numbers were about a quarter too high, and absorption near the edge was often only half the measured."}, "notes": ["The onsets share the error of HSE06's gap. We have no test on such crystals, and in our tests on other compounds of early transition metals HSE06 was usually wider than the measured gap, mostly an edge of absorption, by 0.4 to 1.0 eV.", "Coordinates of k are in the reciprocal axes of the conventional cell."], "caution": "The crystal's structure or ground state is in some doubt; see the notes after the results.", "structure": {"cell": {"a": 9.218, "c": 25.033}, "sites": [["Zr", "3a", 0, 0, 0], ["Nb", "18f", 0.0446, 0.1992, 0.5471], ["Cl", "18f", 0.0313, 0.2344, 0.9432], ["Cl", "18f", 0.0487, 0.2462, 0.1678], ["Cl", "18f", 0.0523, 0.2355, 0.3884]], "relaxed_in": "r²SCAN+rVV10", "starting_structure": "a guess, made by putting other elements into another crystal's structure, and relaxing or resizing it with learned potentials"}, "values": {"refractive_index_at_long_wavelengths": 2.56, "electronic_permittivity": 6.55, "refractive_index_at_589_nm": 2.05, "refractive_index_at_589_nm_by_polarisation": {"across c": 2.04, "along c": 2.07}, "birefringence_at_long_wavelengths": 0.002, "birefringence_at_589_nm": 0.036, "abbe_number": null, "onset_of_direct_absorption_at_1_per_μm_eV": 1.36, "onset_above_band_gap_eV": 0.11, "onset_of_direct_absorption_at_10_per_μm_eV": 1.57, "direct_absorption_at_589_nm_per_μm": 0, "efficiency_of_an_ideal_solar_cell_0.5_μm_thick_by_direct_absorption_percent": 20.5}, "ground_state": {"method": "r²SCAN+rVV10", "program": "dft", "energy_above_hull_meV_per_atom": 0, "magnetic_order": "none"}, "notes_on_the_results": {"notes": ["Every transition is moved up by 0.38 eV, which makes the least direct gap 1.32 eV, as in HSE06. The band gap in HSE06 is 1.26 eV, and without phonons nothing is absorbed between the two.", "The transition across r²SCAN+rVV10's least direct gap, at the zone-boundary point k = (0, 0, 1.5), is forbidden or nearly so: its Kane energy 2|p|²/m is under 0.01 eV. The first transition at that point whose mean Kane energy is 1 eV or more lies 1.73 eV higher.", "Some polarisation reaches 1 per μm at 1.36 eV, and at 1.55 eV all of them do, a spread of 0.19 eV. By axis, it is first reached at 1.36 eV across c and 1.55 eV along c. In between, the strongest absorption falls back to 2.0 per μm, at 1.48 eV.", "Up to 8 eV, the mean ε₂, smoothed by 0.1 eV, has peaks of 10 at 1.7 eV, 8.8 at 3.4 eV, 13 at 4.9 eV and 3.6 at 6.4 eV.", "The mean index rises by 1.8172 from 656 to 486 nm, for an Abbe number of 0.6, which doesn't count, since the crystal absorbs at or near those wavelengths.", "Sunlight (AM1.5G) offers 37.3 mA/cm² above the band gap of 1.26 eV, of which a film 500 nm thick on a mirror, with no reflection at its front, absorbs 23.6 by direct transitions. With only the radiative loss of a perfect absorber with that gap, a film's efficiency would be 20.5%.", "The remaining notes are on the crystal's structure and ground state.", "At its size, the gap in r²SCAN+rVV10 is typically 20 to 40% too narrow, by our tests, and can be under half the real one."]}, "run_times": {"this_property": ["HSE06 single point with band energies (25 atoms, 3×3×3 k-mesh, bands at 3 k-points): 54 s on 16 vCPUs (Intel Xeon).", "HSE06 single point (25 atoms, 3×3×3 k-mesh): 48 s on 16 vCPUs (Intel Xeon).", "r²SCAN+rVV10 single point with independent-particle optics (25 atoms, 4×4×4 k-mesh, 255 bands, k·p interpolation between the k-points): 52 s on 16 vCPUs (Intel Xeon).", "r²SCAN+rVV10 single point with independent-particle optics (25 atoms, 4×4×4 k-mesh, 1 k-point for the optics, 72 empty bands): 33 s on 16 vCPUs (Intel Xeon).", "Together these used 50 vCPU-minutes."]}}